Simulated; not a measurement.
{"series": "Ni adatoms on Au(111), under strain", "what_changes": "the biaxial strain", "about": "These values are gathered from the members' own records, and the series may have further members that aren't given here. A pair of members is compared in the methods that have both. The methods disagree on it if two put it in opposite orders, each by more than any stated margin, and it's otherwise too close to tell if one is within that margin. Signs are counted likewise. A percentage is null where the mean size is within the margin. Agreement between methods doesn't show that they're right.", "quantities": [{"quantity": "barrier for hopping, in the easiest direction, in eV", "methods_and_checks": [{"for": ["3% of biaxial compression", "1.5% of biaxial compression", "1.5% of biaxial tension", "3% of biaxial tension"], "about": "Plane-wave PAW in the DFT code. Sites and paths were searched on a learned potential that was corrected to each member's first method, and were converged in every semilocal one, while any hybrid's values are single points. A barrier for hopping is the highest saddle on the lowest route that was found from the adatom's lowest site to a copy of it, less that site's energy. On flat faces, mostly of metals, r²SCAN+rVV10's barriers have a median error of 26% against 87 measurements, which misses our mark of 20%. No strained, capped, alloyed or partly covered metal was among them."}, {"for": ["no strain"], "about": "Plane-wave PAW in the DFT code. Sites and paths were searched on a learned potential that was corrected to each member's first method, and were converged in every semilocal one, while any hybrid's values are single points. A barrier for hopping is the highest saddle on the lowest route that was found from the adatom's lowest site to a copy of it, less that site's energy. On flat faces, mostly of metals, r²SCAN+rVV10's barriers have a median error of 26% against 87 measurements, which misses our mark of 20%."}], "members": [{"member": "3% of biaxial compression", "note": "Its own record lists a doubt, and the adatom is only metastable on the surface.", "PBEsol": 0.1, "RPBE": 0.047}, {"member": "1.5% of biaxial compression", "r²SCAN+rVV10": 0.132, "PBEsol": 0.144, "RPBE": 0.098}, {"member": "no strain", "r²SCAN+rVV10": 0.108, "PBEsol": 0.155, "RPBE": 0.111}, {"member": "1.5% of biaxial tension", "r²SCAN+rVV10": 0.097, "PBEsol": 0.16, "RPBE": 0.119}, {"member": "3% of biaxial tension", "note": "Its own record lists a doubt.", "r²SCAN+rVV10": 0.113, "PBEsol": 0.171, "RPBE": 0.11}], "agreement": {"margin": 0.02, "all methods": {"on_each_member's_sign": {"agree": 5, "disagree": 0}, "on_each_pair's_order": {"agree": 4, "disagree": 1, "too_close_to_tell": 5}}, "RPBE against PBEsol": {"on_each_member's_sign": {"agree": 5, "disagree": 0}, "on_each_pair's_order": {"agree": 4, "disagree": 0, "too_close_to_tell": 6}, "mean_difference": -0.049, "mean_absolute_difference_as_percent_of_the_mean_size": 33.6, "mean_absolute_difference_in_changes_between_members_as_percent_of_their_mean_size": 31.0}, "r²SCAN+rVV10 against PBEsol": {"on_each_member's_sign": {"agree": 4, "disagree": 0}, "on_each_pair's_order": {"agree": 0, "disagree": 0, "too_close_to_tell": 6}, "mean_difference": -0.045, "mean_absolute_difference_as_percent_of_the_mean_size": 28.6, "mean_absolute_difference_in_changes_between_members_as_percent_of_their_mean_size": null}}}, {"quantity": "adsorption energy, in eV", "methods_and_checks": ["Plane-wave PAW in the DFT code. Sites and paths were searched on a learned potential that was corrected to each member's first method, and were converged in every semilocal one, while any hybrid's values are single points. An adsorption energy is from the clean slab and the free atom, and is negative where the atom binds. Against 26 measured adsorption energies of metal atoms, nearly all on metals, r²SCAN+rVV10's median error is 26% (0.53 eV; always guessing the measured median gives 15%), and it binds too strongly in 21. That misses our mark of 10%."], "members": [{"member": "3% of biaxial compression", "note": "Its own record lists a doubt, and the adatom is only metastable on the surface.", "r²SCAN+rVV10": -3.086, "PBEsol": -3.474, "RPBE": -2.505}, {"member": "1.5% of biaxial compression", "r²SCAN+rVV10": -2.986, "PBEsol": -3.495, "RPBE": -2.459}, {"member": "no strain", "r²SCAN+rVV10": -3.026, "PBEsol": -3.576, "RPBE": -2.512}, {"member": "1.5% of biaxial tension", "r²SCAN+rVV10": -3.123, "PBEsol": -3.622, "RPBE": -2.587}, {"member": "3% of biaxial tension", "note": "Its own record lists a doubt.", "r²SCAN+rVV10": -3.221, "PBEsol": -3.704, "RPBE": -2.678}], "agreement": {"margin": 0.02, "all methods": {"on_each_member's_sign": {"agree": 5, "disagree": 0}, "on_each_pair's_order": {"agree": 8, "disagree": 2}}, "PBEsol against r²SCAN+rVV10": {"on_each_member's_sign": {"agree": 5, "disagree": 0}, "on_each_pair's_order": {"agree": 8, "disagree": 2}, "mean_difference": -0.486, "mean_absolute_difference_as_percent_of_the_mean_size": 15.7, "mean_absolute_difference_in_changes_between_members_as_percent_of_their_mean_size": 61.7}, "RPBE against r²SCAN+rVV10": {"on_each_member's_sign": {"agree": 5, "disagree": 0}, "on_each_pair's_order": {"agree": 9, "disagree": 0, "too_close_to_tell": 1}, "mean_difference": 0.54, "mean_absolute_difference_as_percent_of_the_mean_size": 17.5, "mean_absolute_difference_in_changes_between_members_as_percent_of_their_mean_size": 26.5}}}, {"quantity": "barrier for exchange with a surface atom, in eV", "methods_and_checks": [{"for": ["no strain"], "about": "Plane-wave PAW in the DFT code. Sites and paths were searched on a learned potential that was corrected to each member's first method, and were converged in every semilocal one, while any hybrid's values are single points. In an exchange the adatom takes a surface atom's place, and that atom becomes the adatom. On flat faces, mostly of metals, r²SCAN+rVV10's barriers have a median error of 26% against 87 measurements, which misses our mark of 20%."}, {"for": ["1.5% of biaxial tension", "3% of biaxial tension"], "about": "Plane-wave PAW in the DFT code. Sites and paths were searched on a learned potential that was corrected to each member's first method, and were converged in every semilocal one, while any hybrid's values are single points. In an exchange the adatom takes a surface atom's place, and that atom becomes the adatom. On flat faces, mostly of metals, r²SCAN+rVV10's barriers have a median error of 26% against 87 measurements, which misses our mark of 20%. No strained, capped, alloyed or partly covered metal was among them."}], "members": [{"member": "no strain", "r²SCAN+rVV10": 0.684, "PBEsol": 0.927, "RPBE": 0.505}, {"member": "1.5% of biaxial tension", "r²SCAN+rVV10": 0.565, "PBEsol": 0.809, "RPBE": 0.42}, {"member": "3% of biaxial tension", "note": "Its own record lists a doubt.", "r²SCAN+rVV10": 0.299, "PBEsol": 0.263}], "agreement": {"margin": 0.02, "all methods": {"on_each_member's_sign": {"agree": 3, "disagree": 0}, "on_each_pair's_order": {"agree": 3, "disagree": 0}}, "PBEsol against r²SCAN+rVV10": {"on_each_member's_sign": {"agree": 3, "disagree": 0}, "on_each_pair's_order": {"agree": 3, "disagree": 0}, "mean_difference": 0.15, "mean_absolute_difference_as_percent_of_the_mean_size": 33.8, "mean_absolute_difference_in_changes_between_members_as_percent_of_their_mean_size": 72.7}, "RPBE against r²SCAN+rVV10": {"on_each_member's_sign": {"agree": 2, "disagree": 0}, "on_each_pair's_order": {"agree": 1, "disagree": 0}, "mean_difference": -0.162, "mean_absolute_difference_as_percent_of_the_mean_size": 25.9, "mean_absolute_difference_in_changes_between_members_as_percent_of_their_mean_size": 28.6}}}]}